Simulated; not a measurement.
{"formula": "SiC", "crystal": "3C-SiC", "space_group": "F-43m", "property": "how much a point defect lowers the lattice thermal conductivity", "of": {"defect": "Ti on C's site", "site": "4c (0.25, 0.25, 0.25)", "charge": 2, "unpaired_electrons": 0, "guest's_distance_from_that_site_in_r²SCAN_Å": 1.43, "masses_amu": {"Ti": 47.9, "C": 12.0}, "1e20_per_cm3_as_percent_of_the_atoms": 0.1}, "series": ["Defects on C's site in 3C-SiC, at a charge of +2, as scatterers of heat", "Ti on C's site in 3C-SiC, at each charge, as a scatterer of heat", "Ti on C's site in different crystals, at a charge of +2, as a scatterer of heat"], "method": {"programs": "VASP 6.6.1 for the forces, phono3py 4.13 for three-phonon scattering and the Boltzmann equation, FourPhonon 1.3 for four-phonon scattering, and our own scripts for the sum over the three lowest branches, isotope scattering (by Tamura's formula), relaxations, force constants and T-matrix", "steps": ["The defect's spin and starting structure were taken from a separate search of ours in VASP, among several structures. By that search's energies in r²SCAN, set against HSE06's band edges, this is its stable charge for Fermi levels from 0.22 to 1.78 eV above the valence-band top, in a gap of 2.23 eV.", "It was relaxed in r²SCAN in supercells of 64 and 216 sites, and from r²SCAN's structure in HSE06 and in PBEsol in 64, each at that method's own lattice constants, in a uniform background charge. Since one k-point can distort a defect in the small supercell, r²SCAN relaxed it there with 4 symmetric ones, and the force that one alone then leaves was taken out of the other two methods' relaxations. Its distances and stretching constants are given for the large supercell in r²SCAN, and for the small one in the other two.", "In each of those, force constants were calculated for the guest and its first neighbours, and for any far-moved or spin-bearing atoms and their neighbours, by moves of ±0.02 Å, with symmetry used for equivalent atoms. In r²SCAN's small supercell that was done for the nearest 20 atoms, out to about the second neighbours, and every method takes the outer ones' part from there. HSE06 and PBEsol take the change from the small supercell to the large one from r²SCAN. Further out, to about 8 Å, the change in the force constants comes from the defect's strain and the pure crystal's third-order constants.", "Each phonon's rate of scattering is the T-matrix's, which holds to all orders for one defect in an endless crystal (after Mingo and others, 2010). It's averaged over the defect's orientations, multiplied by the concentration, and added to the phonon's other rates. A rate that is given for a frequency is a weighted mean over the phonons within about 12% of it, each scaled to it as the fourth power (or within about 20% and as the square, for the pure crystal's). So near a sharp resonance it can be far from the rate at that very frequency. Mass and bonds interfere, so their separate parts don't add up to the whole. A resonance here is a frequency at which one scattering channel's phase shift rises through an odd multiple of π/2, where that channel scatters as strongly as it can. It may be sharp or very broad, and is counted only if the shift goes on by at least 0.1π before it falls back. The shifts are found with the crystal's spectrum smoothed over about 0.2% of its highest frequency, so a resonance that needs a sharper feature of that spectrum, such as a flat band's edge, isn't counted. In 200 tests on coarser grids of frequencies and wavevectors, 96% gave the same result within 3%. In the others the lowest resonance moved by up to 60%, or was found on only one grid.", "The pure crystal was relaxed in each method, at 0 K and with no thermal expansion. HSE06's was relaxed in r²SCAN with the hybrid's change in the forces and stress added, as found in a supercell of 64 atoms.", "Its harmonic force constants come from moving each atom by ±0.02 Å, in r²SCAN in a supercell of 216 atoms. HSE06's and PBEsol's are those, plus the method's own difference from r²SCAN in 64 atoms. Each supercell has one k-point, away from Γ, and a cutoff of 420 eV. The dipoles' long-range part has VASP's Born charges in PBEsol, and the electronic permittivity in r²SCAN from our DFT code. It's multiplied by 1.02 in HSE06 and 0.92 in PBEsol, as fitted to their distant force constants.", "Its third- and fourth-order constants were fitted to the forces in small, randomly shaken supercells, in r²SCAN and in PBEsol. HSE06 has no fit of its own. It takes r²SCAN's, with the third order multiplied by 1.02, the ratio of the two methods' cubic forces in one shaken supercell.", "The conductivity is the lattice's alone, with three-phonon, four-phonon and natural isotope scattering, and is a mean over directions unless one is named. Relaxation times were summed over a mesh of 29,791 wavevectors, except in the three lowest branches, which our own script summed over 6,000 distinct ones that crowd towards Γ. There the three- and four-phonon rates are interpolated, with the three-phonon ones near Γ calculated on meshes two and four times as fine. For longer waves than were calculated, both are taken to fall as the square of the frequency. What the full solution of the Boltzmann equation adds to the relaxation times' result was taken from a mesh of 9,261 wavevectors, and the tunnelling between branches was added."], "known_error": "This method missed our pass mark against measurements at 300 K. For 11 impurities that give few free carriers, r²SCAN's added thermal resistivity is typically off by a factor of 1.6, either way, where the mark was 1.5. The worst three are off by 2.5 to 3, and the conductivity itself typically by 22%. Of 21 pairs of their samples that differ clearly, 15 are in the right order. A twelfth impurity gave no result. It's much worse for dopants that give free carriers. For five in Si, 3C-SiC and GaN, the measured added resistivity is typically four times r²SCAN's, and can be far more, probably because the carriers' own scattering is left out. So these values aren't those of a crystal with that many free carriers. The change in the force constants is cut off beyond the nearest atoms, in every method alike. Against r²SCAN's own forces for a frozen sound wave, on ten dopants, that put the bonds' part of the scattering off by about 10% in the middle of the acoustic band, and by a typical factor of 1.5 (2.7 at worst) at the lowest frequencies tested, either way. Against published calculations of 12 defects, r²SCAN's added resistivity is within 40% for nine. For three shallow dopants it's about two to four times smaller than theirs, which we haven't explained."}, "results": {"r²SCAN": {"mean_conductivity_at_300_K_without_free_carriers_W_per_m_K": {"pure": 477, "1e17 per cm³": 475, "1e18 per cm³": 454, "1e19 per cm³": 345, "1e20 per cm³": 168, "1e21 per cm³": 57.1}, "defects_per_cm3_that_lower_it_by": {"a tenth": 2.3e+18, "half": 3.8e+19}, "with_1e20_defects_per_cm3": {"fall_at_300_K_percent": 65, "added_thermal_resistivity_at_300_K_m_K_per_kW": 3.8, "conductivity_at_300_K_with_part_of_the_scattering_W_per_m_K": {"the change of mass alone": 278, "the change of the bonds alone": 186}, "other_conductivities_W_per_m_K": {"at 200 K": {"pure": 921, "with_defects": 246}, "at 400 K": {"pure": 317, "with_defects": 133}, "at 600 K": {"pure": 190, "with_defects": 96.4}, "with boundaries that limit free paths to 20 nm, at 300 K": {"pure": 37.9, "with_defects": 24.4}, "with boundaries that limit free paths to 100 nm, at 300 K": {"pure": 115, "with_defects": 45.8}, "with boundaries that limit free paths to 1000 nm, at 300 K": {"pure": 282, "with_defects": 76.8}}, "below_which_half_of_the_heat_is_carried_by_relaxation_times_at_300_K": {"frequency_THz": {"pure": 5.7}, "free_path_nm": {"pure": 470}}, "mean_scattering_rates_of_phonons_at_300_K_per_ns": {"2 THz": {"by_the_defects": 0.57, "by_their_mass_alone": 0.12, "by_their_bonds_alone": 0.42, "in_the_pure_crystal": 1.9}, "3 THz": {"by_the_defects": 3.7, "by_their_mass_alone": 0.69, "by_their_bonds_alone": 2.6, "in_the_pure_crystal": 9.2}, "4 THz": {"by_the_defects": 19, "by_their_mass_alone": 2.8, "by_their_bonds_alone": 11, "in_the_pure_crystal": 8.1}, "6 THz": {"by_the_defects": 250, "by_their_mass_alone": 31, "by_their_bonds_alone": 180, "in_the_pure_crystal": 25}, "8 THz": {"by_the_defects": 260, "by_their_mass_alone": 100, "by_their_bonds_alone": 230, "in_the_pure_crystal": 28}, "12 THz": {"by_the_defects": 200, "by_their_mass_alone": 38, "by_their_bonds_alone": 200, "in_the_pure_crystal": 100}}}, "lowest_resonance": {"frequency_THz": 5.6}, "the_guest's_neighbours": [{"to": "3 C", "distance_Å": 2.08, "stretching_constant_eV_per_Å2": 8.9}, {"to": "3 Si", "distance_Å": 2.29, "stretching_constant_eV_per_Å2": 14.9}, {"to": "1 Si", "distance_Å": 3.17, "stretching_constant_eV_per_Å2": -0.3}], "C's_neighbours_in_the_pure_crystal": [{"to": "4 Si", "distance_Å": 1.89, "stretching_constant_eV_per_Å2": 10.0}], "principal_stiffnesses_against_moving_that_atom_alone_eV_per_Å2": {"Ti": [23.6, 32.7, 32.7], "C in the pure crystal": [25.4, 25.4, 25.4]}}, "HSE06": {"mean_conductivity_at_300_K_without_free_carriers_W_per_m_K": {"pure": 517, "1e17 per cm³": 514, "1e18 per cm³": 490, "1e19 per cm³": 365, "1e20 per cm³": 174, "1e21 per cm³": 58.9}, "defects_per_cm3_that_lower_it_by": {"a tenth": 2.1e+18, "half": 3.4e+19}, "with_1e20_defects_per_cm3": {"fall_at_300_K_percent": 66, "added_thermal_resistivity_at_300_K_m_K_per_kW": 3.8, "conductivity_at_300_K_with_part_of_the_scattering_W_per_m_K": {"the change of mass alone": 295, "the change of the bonds alone": 192}, "other_conductivities_W_per_m_K": {"at 200 K": {"pure": 986, "with_defects": 253}, "at 400 K": {"pure": 344, "with_defects": 137}, "at 600 K": {"pure": 207, "with_defects": 100}, "with boundaries that limit free paths to 20 nm, at 300 K": {"pure": 39.1, "with_defects": 25.0}, "with boundaries that limit free paths to 100 nm, at 300 K": {"pure": 121, "with_defects": 47.1}, "with boundaries that limit free paths to 1000 nm, at 300 K": {"pure": 305, "with_defects": 79.3}}, "below_which_half_of_the_heat_is_carried_by_relaxation_times_at_300_K": {"frequency_THz": {"pure": 5.8}, "free_path_nm": {"pure": 510}}, "mean_scattering_rates_of_phonons_at_300_K_per_ns": {"2 THz": {"by_the_defects": 0.55, "by_their_mass_alone": 0.12, "by_their_bonds_alone": 0.4, "in_the_pure_crystal": 1.9}, "3 THz": {"by_the_defects": 3.6, "by_their_mass_alone": 0.69, "by_their_bonds_alone": 2.5, "in_the_pure_crystal": 8.5}, "4 THz": {"by_the_defects": 19, "by_their_mass_alone": 2.8, "by_their_bonds_alone": 11, "in_the_pure_crystal": 7.4}, "6 THz": {"by_the_defects": 240, "by_their_mass_alone": 31, "by_their_bonds_alone": 180, "in_the_pure_crystal": 22}, "8 THz": {"by_the_defects": 260, "by_their_mass_alone": 99, "by_their_bonds_alone": 230, "in_the_pure_crystal": 28}, "12 THz": {"by_the_defects": 210, "by_their_mass_alone": 37, "by_their_bonds_alone": 210, "in_the_pure_crystal": 91}}}, "lowest_resonance": {"frequency_THz": 5.6}, "the_guest's_neighbours": [{"to": "3 C", "distance_Å": 2.07, "stretching_constant_eV_per_Å2": 9.0}, {"to": "3 Si", "distance_Å": 2.28, "stretching_constant_eV_per_Å2": 15.7}, {"to": "1 Si", "distance_Å": 3.16, "stretching_constant_eV_per_Å2": -0.3}], "C's_neighbours_in_the_pure_crystal": [{"to": "4 Si", "distance_Å": 1.88, "stretching_constant_eV_per_Å2": 10.5}], "principal_stiffnesses_against_moving_that_atom_alone_eV_per_Å2": {"Ti": [24.2, 33.4, 33.4], "C in the pure crystal": [26.1, 26.1, 26.1]}}, "PBEsol": {"mean_conductivity_at_300_K_without_free_carriers_W_per_m_K": {"pure": 463, "1e17 per cm³": 460, "1e18 per cm³": 439, "1e19 per cm³": 325, "1e20 per cm³": 152, "1e21 per cm³": 51.4}, "defects_per_cm3_that_lower_it_by": {"a tenth": 2.1e+18, "half": 3.2e+19}, "with_1e20_defects_per_cm3": {"fall_at_300_K_percent": 67, "added_thermal_resistivity_at_300_K_m_K_per_kW": 4.4, "conductivity_at_300_K_with_part_of_the_scattering_W_per_m_K": {"the change of mass alone": 268, "the change of the bonds alone": 167}, "other_conductivities_W_per_m_K": {"at 200 K": {"pure": 892, "with_defects": 222}, "at 400 K": {"pure": 306, "with_defects": 120}, "at 600 K": {"pure": 182, "with_defects": 87.4}, "with boundaries that limit free paths to 20 nm, at 300 K": {"pure": 37.5, "with_defects": 23.9}, "with boundaries that limit free paths to 100 nm, at 300 K": {"pure": 113, "with_defects": 44.2}, "with boundaries that limit free paths to 1000 nm, at 300 K": {"pure": 279, "with_defects": 72.7}}, "below_which_half_of_the_heat_is_carried_by_relaxation_times_at_300_K": {"frequency_THz": {"pure": 5.5}, "free_path_nm": {"pure": 510}}, "mean_scattering_rates_of_phonons_at_300_K_per_ns": {"2 THz": {"by_the_defects": 0.71, "by_their_mass_alone": 0.13, "by_their_bonds_alone": 0.53, "in_the_pure_crystal": 2.6}, "3 THz": {"by_the_defects": 5.0, "by_their_mass_alone": 0.82, "by_their_bonds_alone": 3.4, "in_the_pure_crystal": 8.7}, "4 THz": {"by_the_defects": 30, "by_their_mass_alone": 3.4, "by_their_bonds_alone": 17, "in_the_pure_crystal": 7.2}, "6 THz": {"by_the_defects": 270, "by_their_mass_alone": 42, "by_their_bonds_alone": 250, "in_the_pure_crystal": 25}, "8 THz": {"by_the_defects": 220, "by_their_mass_alone": 84, "by_their_bonds_alone": 210, "in_the_pure_crystal": 32}, "12 THz": {"by_the_defects": 230, "by_their_mass_alone": 38, "by_their_bonds_alone": 230, "in_the_pure_crystal": 100}}}, "lowest_resonance": {"frequency_THz": 5.2}, "the_guest's_neighbours": [{"to": "3 C", "distance_Å": 2.06, "stretching_constant_eV_per_Å2": 9.1}, {"to": "3 Si", "distance_Å": 2.29, "stretching_constant_eV_per_Å2": 14.2}, {"to": "1 Si", "distance_Å": 3.18, "stretching_constant_eV_per_Å2": -0.6}], "C's_neighbours_in_the_pure_crystal": [{"to": "4 Si", "distance_Å": 1.89, "stretching_constant_eV_per_Å2": 10.1}], "principal_stiffnesses_against_moving_that_atom_alone_eV_per_Å2": {"Ti": [23.7, 31.5, 31.5], "C in the pure crystal": [24.3, 24.3, 24.3]}}}, "agreement": "At 300 K, 1e20 of these defects per cm³ lower the mean conductivity by 65% in r²SCAN, 66% in HSE06 and 67% in PBEsol. So the methods agree closely on the added resistivity, whose largest value is 1.16 times the smallest. Beside that of the C that it replaces, the guest's mean stiffness is 17% higher in r²SCAN, 16% higher in HSE06 and 19% higher in PBEsol. In every method the change of the bonds alone scatters more than that of mass. The lowest resonance is at 5.6 THz in r²SCAN, 5.6 THz in HSE06 and 5.2 THz in PBEsol.", "structure": {"host": {"cell_in_Å": {"r²SCAN": {"a": 4.354}, "HSE06": {"a": 4.344}, "PBEsol": {"a": 4.358}}, "sites_in_r²SCAN": [["Si", "4a", 0.0, 0.0, 0.0], ["C", "4c", 0.25, 0.25, 0.25]], "starting_structure": "a measured one from the Crystallography Open Database"}, "the_guest's_place_in_r²SCAN_as_fractions_of_the_cell": [0.44, 0.44, 0.44], "nearby_atoms_in_r²SCAN_in_Å_from_the_guest_with_x_along_a_and_y_in_the_plane_of_a_and_b": [["Ti", 0.0, 0.0, 0.0], ["C", 1.35, 1.35, -0.85], ["C", 1.35, -0.85, 1.34], ["C", -0.85, 1.35, 1.34], ["Si", 0.3, 0.3, -2.25], ["Si", 0.3, -2.25, 0.3], ["Si", -2.25, 0.3, 0.3], ["Si", 0.26, 0.26, 2.55], ["Si", 2.55, 0.26, 0.26], ["Si", 0.26, 2.55, 0.26], ["Si", -1.83, -1.83, -1.83]]}, "notes": {"on all the methods": ["These values are for this defect alone, spread at random, with no clusters or precipitates. The higher concentrations may be far more than the crystal can dissolve.", "A charged defect comes with free carriers or with other defects that balance its charge, and their own scattering is left out, as is any heat that carriers conduct. For a shallow dopant, the free carriers can scatter more than the dopant does.", "The charge's pull on the ions is included only within the supercell. In 16 tests in r²SCAN, carrying it on to 11 Å by Coulomb's law typically raised the added resistivity by about 10% (from −4 to +21%), so it's probably a little low here, unless other charges screen that pull. The rates at the lowest frequencies typically rose by half, and at most nearly threefold, while some others fell. In 56 more tests it moved the lowest resonance by over 10% in about a tenth, and at most by a factor of two.", "In r²SCAN the guest has moved 1.4 Å off the site of the C that it replaces, so it isn't a plain substitution, and is more like an interstitial beside a vacancy.", "Spin–orbit coupling is left out.", "In r²SCAN, the added resistivity at 1e20 per cm³ changes by 6.3% without the finest mesh of wavevectors, by relaxation times, and by 4.5% if the second neighbours' own force constants come from the strain alone.", "In the small supercell, one k-point leaves a force of up to 0.10 eV/Å in r²SCAN on the structure that was relaxed with several. So the defect feels its periodic images strongly there, and the other methods' differences from r²SCAN are less sure.", "The pure crystal's own force constants and scattering rates were calculated once beforehand, in 93 core-hours, which the runs below leave out.", "VASP prints its BRMIX warning once in a charged cell's first, rough run, since that starts from neutral atoms' density. That one is harmless."]}, "run_times": ["r²SCAN relaxation in VASP, 2 runs (64 to 216 atoms): 260 to 538 s each on 32 vCPUs (AMD EPYC, Intel Xeon).", "r²SCAN relaxation in VASP (64 atoms): 49 s on 16 vCPUs (AMD EPYC).", "r²SCAN force constants in VASP (64 atoms): 978 s on 16 vCPUs (AMD EPYC).", "the change in the force constants, and the supercell's stability, 4 runs: 1 to 2 s each on 4 vCPUs (AMD EPYC, Intel Xeon).", "r²SCAN force constants in VASP, 4 runs (216 atoms): 839 to 1,433 s each on 32 vCPUs (AMD EPYC, Intel Xeon).", "the T-matrix, and the Boltzmann equation in phono3py, 3 runs: 303 to 333 s each on 16 vCPUs (AMD EPYC, Intel Xeon).", "the scattering's phase shifts, for any resonances, 3 runs: 79 to 86 s each on 16 vCPUs (AMD EPYC, Intel Xeon).", "HSE06 relaxation in VASP (64 atoms): 204 s on 16 vCPUs (AMD EPYC).", "HSE06 force constants in VASP (64 atoms): 1,416 s on 16 vCPUs (AMD EPYC).", "PBEsol relaxation in VASP (64 atoms): 60 s on 16 vCPUs (AMD EPYC).", "PBEsol force constants in VASP (64 atoms): 217 s on 16 vCPUs (Intel Xeon)."]}